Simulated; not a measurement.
{"formula": "AgMnCr4S8", "space_group": "F-43m", "property": "lattice thermal conductivity", "of": {"temperature_K": 300}, "method": {"name": "the phonons' Boltzmann equation with three-phonon, four-phonon and isotope scattering but none by electrons or spins, and wave-like tunnelling between branches, on forces from r²SCAN", "program": "The DFT code, phono3py 4.13 and FourPhonon 1.3, with our own scripts for the force constants", "known_error": "In our test on six metals, against the lattice's part in published calculations that have the electrons' scattering, three came within 15% and three were about 2 to 4 times too high, and four carbides and nitrides that we checked for their high values were 4 to 9 times too high."}, "notes": ["The crystal is taken as perfectly ordered, and any mixing of its elements on one kind of site, as in a solid solution, would usually lower the conductivity, and greatly if their masses differ widely.", "The conductivity is a mean over directions, for the perfect lattice as it is at 0 K, whether or not that survives to this temperature.", "The force constants were fitted to the forces in 56 randomly displaced supercells, without the long-range forces of Born charges, which need a gap.", "The forces are those of the ferromagnetic state that was calculated, at 0 K. Heat that the spins carry is left out, and so is their scattering of phonons. That scattering would lower the lattice's part, above all where the spins are disordered.", "In r²SCAN the crystal has no gap, or one of under 0.1 eV. Heat that electrons carry, which is most of a good metal's, is left out, and so is their scattering of phonons. In our test, InAs, InSb and black phosphorus, whose calculated gaps are under 0.1 eV, came within 13% of their measured conductivities. Cu, TiC and θ-TaN came within 15% of the lattice's part in published calculations that have that scattering, but W was 4 times as high. Al was about 2 to 3.5 times as high as published even without it. TiN, HfN, TaC and NbC, which were checked for their high values, were 4 to 9 times as high as published lattice parts.", "The strongest bonds set the cubic forces' share, which says little of a loosely held atom.", "The carriers' medians are weighted by the heat that each mode carries, and that of the free path needn't be the product of the other two. These medians follow whichever modes still carry the heat, so more scattering can raise them.", "Branches are counted from the lowest at each wavevector.", "The phonons' mesh has 729 wavevectors, and a listed mode's share of the heat is that of all its equivalent wavevectors together. The modes nearest Γ also stand for the longer waves that the mesh misses, so their shares, and those of the lowest frequencies, depend on the mesh.", "Tunnelling between branches is in the conductivity, and is left out of the shares of the heat and of the medians.", "An element's sites are numbered in the order in which the structure lists them.", "The heat capacity and the diffusivity too are the vibrations' alone.", "The supercells' electrons are smeared by 0.2 eV, which weakens any anomaly that comes from the Fermi surface.", "Wavevectors q are in the reciprocal axes of the conventional cell.", "The remaining notes are on the crystal's structure and ground state.", "Without a U, r²SCAN can turn an insulating sulfide or selenide with moments into a metal, as r²SCAN did GaV₄S₈ in our tests, though most such metals had no gap in HSE06 either.", "r²SCAN can give a metal moments that are too large, or that the real one lacks, and can choose the wrong order."], "caution": "Some of these results are doubtful; see the notes after them.", "structure": {"cell": {"a": 10.129}, "sites": [["Ag", "4a", 0, 0, 0], ["Mn", "4c", 0.25, 0.25, 0.25], ["Cr", "16e", 0.6267, 0.6267, 0.6267], ["S", "16e", 0.3855, 0.3855, 0.3855], ["S", "16e", 0.8611, 0.8611, 0.8611]], "relaxed_in": "r²SCAN", "starting_structure": "a calculated one, made by putting other elements into a structure from the Materials Project or the Crystallography Open Database and relaxing it with the learned potential PET-OMat"}, "values": {"conductivity_W_per_m_K": 8.2, "isotopically_pure_conductivity_W_per_m_K": 8.3, "conductivity_in_100_nm_grains_W_per_m_K": 3.8, "frequency_below_which_heat_is_carried_in_100_nm_grains_cm-1": {"50%": 62, "90%": 188}, "percent_of_heat_by_the_lowest_three_branches_in_100_nm_grains": 63, "lattice_thermal_diffusivity_mm2_per_s": 4.1, "isochoric_heat_capacity_MJ_per_m3_K": 1.99, "heat_carriers": {"median_free_path_nm": 120, "median_speed_km_per_s": 2.5, "median_lifetime_ps": 46, "percent_of_heat_capacity_that_carries_half_the_heat": 0.55}, "frequency_below_which_heat_is_carried_cm-1": {"50%": 40, "90%": 144}, "percent_of_heat_by_frequency_cm-1": {"0 to 20": 13, "20 to 40": 37, "40 to 60": 22, "60 to 80": 9, "80 to 100": 2, "100 to 120": 2, "120 to 140": 4, "140 to 160": 4, "160 to 180": 2, "180 to 200": 2, "over 200": 3}, "percent_of_heat_by_branch": {"1": 26, "2": 31, "3": 25, "4": 1, "5": 0, "6": 2, "7 to 42": 16}, "modes_that_carry_the_most_heat": [{"branch": 3, "at": "q = (1/9, 1/9, 1/9)", "equivalent_wavevectors": 8, "frequency_cm-1": 36, "speed_km_per_s": 5.5, "lifetime_ps": 94, "percent_of_heat": 11.4}, {"branch": 1, "at": "q = (1/9, 1/9, 1/9)", "equivalent_wavevectors": 8, "frequency_cm-1": 16, "speed_km_per_s": 2.5, "lifetime_ps": 250, "percent_of_heat": 6.3}, {"branch": 2, "at": "q = (1/9, 1/9, 1/9)", "equivalent_wavevectors": 8, "frequency_cm-1": 16, "speed_km_per_s": 2.5, "lifetime_ps": 250, "percent_of_heat": 6.3}, {"branch": 3, "at": "q = (2/9, 0, 0)", "equivalent_wavevectors": 6, "frequency_cm-1": 39, "speed_km_per_s": 5.2, "lifetime_ps": 58, "percent_of_heat": 4.4}, {"branch": 1, "at": "q = (2/9, 0, 0)", "equivalent_wavevectors": 6, "frequency_cm-1": 21, "speed_km_per_s": 2.8, "lifetime_ps": 160, "percent_of_heat": 3.5}, {"branch": 2, "at": "q = (2/9, 0, 0)", "equivalent_wavevectors": 6, "frequency_cm-1": 21, "speed_km_per_s": 2.8, "lifetime_ps": 160, "percent_of_heat": 3.5}, {"branch": 3, "at": "q = (1/3, 1/9, 1/9)", "equivalent_wavevectors": 24, "frequency_cm-1": 64, "speed_km_per_s": 4.5, "lifetime_ps": 20, "percent_of_heat": 3.4}, {"branch": 2, "at": "q = (1/3, 1/9, 1/9)", "equivalent_wavevectors": 24, "frequency_cm-1": 33, "speed_km_per_s": 2.5, "lifetime_ps": 66, "percent_of_heat": 3.4}], "heat_capacity_weighted_anharmonic_linewidth_percent_of_frequency": 0.77, "cubic_forces_at_classical_thermal_displacements_percent_of_harmonic": 18, "four_phonon_percent_of_heat_carrying_phonons_scattering": 6, "tunnelling_percent_of_conductivity": 2}, "ground_state": {"method": "r²SCAN", "program": "dft", "energy_above_hull_meV_per_atom": 0, "magnetic_order": "ferromagnetic"}, "notes_on_the_results": {"notes": ["Its phonons live so long that scattering by electrons, which is left out, may well dominate. So the conductivity may be several times too high, and fall too fast with temperature.", "The conductivity would be 6% higher without four-phonon scattering, and 1% lower in the relaxation-time approximation.", "Our own correction for the longest sound waves, which phono3py's mesh samples poorly, gives 16% of the conductivity.", "The grains' walls are taken to scatter every phonon. The conductivity in grains includes 0.16 W/(m K) of tunnelling, which was calculated again with the walls' scattering added to the modes' widths.", "By the fitted force constants, the lowest optical mode at Γ is 93 cm⁻¹, with 72% of its kinetic energy on Ag, 15% on S and 11% on Cr; and the lowest mode of the waves that double the cell, at L, is 56 cm⁻¹, moving the atoms mostly across the wavevector, with 35% of its kinetic energy on S (20% on S2 and 15% on S1), 32% on Ag and 30% on Cr. A mode can be low because its atoms are heavy, so these shares needn't show which atom is held most loosely.", "A separate calculation of its harmonic spectrum, by frozen waves, found no imaginary mode at its own wavevectors.", "The remaining notes are on the crystal's structure and ground state.", "The Mn ions lie on a symmetry axis and, by a rough count from the net moment, may have their d level partly filled, and no run started from a Jahn–Teller distortion that alternates from ion to ion. So r²SCAN could have missed a gap that needs such a distortion, or an order of the orbitals or charges.", "The ground state's Fermi level lies about 0.3 eV below a gap of about 1.1 eV, with 1 hole between them for every 14 atoms."]}, "run_times": {"this_property": ["Drawing of randomly displaced supercells: 1 s on 4 vCPUs (AMD EPYC).", "r²SCAN single point, 60 runs (spin-polarised): from 34 s (42 atoms, 24 k-points) to 3.3 min (70 atoms, 50 k-points) on 16 vCPUs, summing to 71 min.", "phono3py and FourPhonon, phonon Boltzmann transport with three-phonon scattering and randomly sampled four-phonon processes, after a fit of force constants to given forces (14 atoms, 729 three-phonon q-points): 97 s on 16 vCPUs (AMD EPYC).", "Together these used 19 vCPU-hours."]}}